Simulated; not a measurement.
{"formula": "AgCuCdSiTe4", "space_group": "I-4", "property": "piezoelectric response", "method": {"name": "r²SCAN+rVV10, from the Berry phases and stresses of strained cells, the Born charges and the vibrations at Γ, at 0 K, with the response to a field in r²SCAN", "program": "dft", "known_error": "In our tests of r²SCAN on three crystals like wurtzite, d₃₃ was 2 to 20% from the measured one, and a soft crystal's coefficients, or those whose electrons' and atoms' parts largely cancel, can be much further off."}, "notes": ["The coefficients are the independent ones of one domain, in Voigt's notation, with x along a and y in the plane of a and b. e is for a held strain, and d for a free crystal.", "The values leave out spin–orbit coupling.", "The remaining notes are on the crystal's structure and ground state.", "r²SCAN+rVV10 puts Cu's and Ag's filled d levels too high, so such a compound's gap is typically 0.6 to 1.1 eV too narrow, and can close.", "With spin–orbit coupling a gap in r²SCAN+rVV10 is usually too narrow, so it needn't be nearer the real one than the gap without."], "caution": "Some of these results are doubtful; see the notes after them.", "values": {"largest_longitudinal_e_C_per_m2": null, "largest_longitudinal_d_pC_per_N": null, "largest_shear_d_pC_per_N": null, "size_of_hydrostatic_d_pC_per_N": null, "largest_longitudinal_g_mV_m_per_N": null, "largest_thickness_coupling_k2_percent": null, "largest_shear_thickness_coupling_k2_percent": null, "largest_clamped_film_e31f_C_per_m2": null, "largest_harvesting_figure_GPa": null, "e_C_per_m2": null, "d_pC_per_N": null}, "structure": {"cell": {"a": 6.231, "c": 12.028}, "sites": [["Ag", "2a", 0, 0, 0], ["Cu", "2b", 0, 0, 0.5], ["Cd", "2c", 0, 0.5, 0.25], ["Si", "2d", 0, 0.5, 0.75], ["Te", "8g", 0.2151, 0.2581, 0.6214]], "relaxed_in": "r²SCAN+rVV10", "starting_structure": "a calculated one from the Open Quantum Materials Database"}, "ground_state": {"method": "r²SCAN+rVV10", "program": "dft", "energy_above_hull_meV_per_atom": 9, "magnetic_order": "none"}, "notes_on_the_results": {"notes": ["The numbers that follow are only as calculated, and are too unsure to count as results. The response to a field didn't converge with the k-points. The DFT code puts the error of ε∞ at 0.66.", "Piezoelectric stress coefficients, with x along a and y in the plane of a and b: e₁₄ = 0.09, e₁₅ = −0.03, e₃₁ = −0.02 and e₃₆ = 0.01 C/m². Strain coefficients, for a free crystal, as calculated but too unsure to count: d₁₄ = 3.7, d₁₅ = −1.2, d₃₁ = −1.0 and d₃₆ = 0.4 pC/N.", "Elastic constants, with the atoms free and no field: C₁₁ = 69.4, C₁₂ = 45.0, C₁₃ = 44.7, C₃₃ = 64.3, C₄₄ = 25.4, C₆₆ = 25.3 and C₁₆ = −0.3 GPa.", "The longitudinal e is largest in size along (x, y, z) = (0.45, 0.68, 0.58), at +0.08 C/m². Of that, −0.56 comes from the electrons with the atoms held, and +0.64 from the atoms' shifts.", "A plate's most nearly longitudinal thickness vibration has a coupling k² of up to 0.1%, with the plate's normal along (x, y, z) = (0.43, 0.70, 0.57). Along it, the static permittivity with the cell held is 12.4, and the stiffness against stretching is 85 GPa. A shear thickness vibration's k² is up to 0.3%, with the normal along (x, y, z) = (0.59, 0.81, 0.00).", "In a film that its substrate holds in the plane, the transverse coefficient e₃₁,f, which is the charge on its faces for a stretch in the plane, is up to 0.10 C/m² in size, with the film's normal along (x, y, z) = (0.35, 0.69, 0.63). The harvesting figure e₃₁,f²/ε is up to 0.1 GPa, with the normal along (x, y, z) = (0.35, 0.69, 0.64), where the film's relative permittivity is 12.4.", "In size, the largest longitudinal d is 1.7 pC/N, along (x, y, z) = (0.41, 0.71, 0.58). The largest voltage coefficient g of a plate with electrodes on its faces, which is d over the free crystal's permittivity, both along its normal, is 15.6 mV m/N, along (x, y, z) = (0.41, 0.70, 0.59). The largest shear coefficient of any cut is 3.9 pC/N in size, with the field along (x, y, z) = (0.59, 0.81, 0.00), and the shear in a plane that contains the field. The crystal isn't polar, so an equal pressure on all sides gives no polarisation.", "No total e here reaches 0.1 C/m², and two programs' values can differ by 0.02 C/m², so e and the figures that follow from it are rough."]}, "run_times": {"this_property": ["r²SCAN+rVV10 finite-difference Γ-point phonons with their ground state (8 atoms, 200 k-points): 6.1 min on 16 vCPUs (AMD EPYC).", "r²SCAN DFPT permittivity and Born charges with their ground state (8 atoms, 200 k-points, 800-point k-mesh for the field's response in a reduced basis): 4.5 min on 16 vCPUs (AMD EPYC).", "r²SCAN DFPT permittivity and Born charges with their ground state (8 atoms, 800 k-points, 2,560-point k-mesh for the field's response in a reduced basis): 21 min on 32 vCPUs (AMD EPYC).", "r²SCAN+rVV10 single point with Berry-phase polarisation, 5 runs (8 atoms, 8×8×8 k-mesh): 46 s to 1.7 min each on 16 vCPUs, summing to 6.6 min.", "Together these used 16 vCPU-hours."]}}